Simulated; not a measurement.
{"property": "core-level binding energies and their shifts (XPS)", "surface": "hydroxylated monoclinic HfO₂(-111), with 2.3 terminal OH and 2.3 bridging OH per nm²", "species": "What this step leaves on the surface.", "step": "First ligand exchange, on hydroxylated monoclinic HfO₂(-111), with 2.3 terminal OH and 2.3 bridging OH per nm²: AlEt₃ monomer binds at O–H and loses Et as C₂H₆", "equation": "O–H* + AlEt₃ → O–AlEt₂* + C₂H₆", "notation": "A star marks what is bound to the surface. Et is ethyl. AlEt₃ arrives as a monomer. Such compounds can form dimers or chains, and the energies leave out what it takes to part those.", "molecules": ["AlEt₃, triethylaluminium", "C₂H₆, ethane"], "structure_from": "r²SCAN+rVV10 in our DFT code relaxed it, after a search with a learned potential. In that functional the step's energy is -3.66 eV, where a negative one is downhill. That doesn't show that the step occurs, and the product may have lower forms.", "series": ["Core levels after a step on several surfaces: AlEt₃ monomer binds at X–H and loses Et as C₂H₆, changing the surface", "Core levels after a step on hydroxylated monoclinic HfO₂(-111), with 2.3 terminal OH and 2.3 bridging OH per nm²: MEt₃ binds at O–H and loses Et as C₂H₆, changing the central atom M", "Core levels after a step on hydroxylated monoclinic HfO₂(-111), with 2.3 terminal OH and 2.3 bridging OH per nm²: AlL₃ binds at O–H and loses L as HL, changing the ligand L"], "slab": "The slab was cut from the bulk crystal, with 3 trilayers, of which the lowest is held. Water was split on it, at places that were sought with the learned potential PET-MAD and ranked in r²SCAN+rVV10. Its back has the same ending, which is held too. Here its cell has 78 O, 36 Hf, 21 H, Al and 4 C in all, on 1.31 nm², which makes 0.76 of the added species per nm². A terminal OH can lean over to bridge two Hf at almost no change of energy, so an adsorbate can move it. On the like face of ZrO₂ every OH is bridging.", "definition": "A binding energy is the energy that takes one electron out of that atom's core shell, with the other electrons relaxed and the nuclei held, as in the main line of an X-ray photoelectron spectrum (XPS). It counts from the clean face's vacuum level, with the substrate's own lines held where they are on the clean face, as spectra are aligned in practice. A measured spectrum counts from the sample's Fermi level, and so lies several eV lower, so it's the distances between the lines here, the substrate's included, that compare with one. A shift is this line less the other, so that a positive one is a higher binding energy. Its initial-state part is the change in the depth of the shell's Kohn–Sham level without a hole, and its final-state part is the rest, which is negative where the hole is better screened. Satellites, multiplets and vibrations are left out.", "method": "Plane-wave PAW DFT in VASP 6.6.1, in r²SCAN, HSE06 and PBEsol, all on that one structure, with a cutoff of 450 eV, real-space projectors, Gaussian smearing of 0.05 eV, the Γ point, and the Coulomb kernel cut off across the vacuum. The PAW files are O, Hf_sv_GW, H, Al_GW and C. Each energy is the difference of two self-consistent total energies, with and without the hole (ΔSCF). The hole is spherical and has no spin, and the rest of the core is frozen. The runs have no spin. The electron leaves the slab. Our own classical correction turns the thin slab, with a hole in every cell, into a thick solid with one hole. It treats the hole as a charge in a layered dielectric (after Komsa and Pasquarello, Phys. Rev. Lett. 110, 095505, 2013), whose permittivity is the slab's own answer to a field in r²SCAN. With a hole the bands' fillings are held, with few or no empty bands, so VASP's warnings of too few bands and of their order are expected. The energy is minimised until a step gains under 3 meV, or for at most 16 steps (twice, if those still gain over 30), in PBEsol from the ground state's orbitals, and then in each other functional from the last one's. That aims at the state which grows out of the ground state, though where the hole pulls an empty level down, electrons can drift into it. Charges are Bader's, from critic2, and count the hole's own. They're only a rough guide to a shift, since a hole makes its atom's basin swell, and the border between two atoms of one element moves easily. So a species' gain of Bader electrons overstates what the hole draws from the slab, most of all where its atom is bonded to the surface. A bond here is a distance within about 0.4 Å of the sum of two covalent radii. For H that is 0.3 Å, so a line's fragment may be named without an H that bridges to the surface.", "scale": "The calculation gives only differences, so each functional is made to match one measured line of each element, which no shift depends on: Al 2p3/2 at 72.7 eV from the Fermi level in aluminium (as given by Preobrajenski et al., 2021), with HSE06 made to match r²SCAN on AlCl3 gas instead; C 1s at 290.84 eV in CH4 gas (as given by Wang and Chong, 2025); O 1s at 539.9 eV in H2O gas (as given by Ozaki et al., 2016); Hf 4f7/2 at 14.2 eV from the Fermi level in hafnium (as given by the X-Ray Data Booklet), with HSE06 made to match r²SCAN on HfCl4 gas instead. ", "known_errors": "Our lab check was on OH, water and small molecules on oxides, half of them on TiO₂. r²SCAN missed 14 measured shifts between two lines of one element in one sample by 0.30 eV on average, or 11% of their mean size (HSE06 by 0.31 eV and PBEsol by 0.29 eV), and by 1.1 at most, and had the right sign in 14 of the 14 of 0.2 eV or more. It missed 4 distances between lines of unlike elements by 0.34 eV on average, or 0.16% (HSE06 by 0.26 eV and PBEsol by 0.53 eV), and by 0.5 at most. That met our own marks. It had no case like this one, with such a species on this sort of substrate, so these values' errors may be larger. The scale of Al and Hf is set in a metallic crystal, and carries over to other materials less well. On such scales r²SCAN's binding energies of gases were off from measurements by -0.1 to +0.1 eV for Sn, -1.2 to -0.3 eV for Ti, -1.1 to -0.3 eV for Cr, +0.3 to +0.4 eV for Fe and +0.2 to +0.9 eV for Co (at most 0.3%), and no other element was tested. A distance between such a line and another element's has that error too, and shifts between like compounds should be surer. On the molecules by which we chose the PAW files, r²SCAN's shifts differed on average from those of all-electron PySCF, whose whole core relaxes, by 0.15 eV for Al (6%; 6 molecules; 0.09 eV in the final-state part alone), 0.05 eV for C (1%; 10 molecules; 0.03 eV in the final-state part alone), 0.03 eV for O (2%; 8 molecules; 0.05 eV in the final-state part alone) and 0.04 eV for Hf (2%; 3 molecules; 0.25 eV in the final-state part alone). In tests on a few insulators and semiconductors, a line moved by 0.03 eV on average and 0.16 at most with the holes twice as far apart, at the same coverage (21 holes, in PBEsol); by 0.03 eV on average and 0.10 at most with a thicker slab (9 holes, in PBEsol); by 0.01 eV on average and 0.08 at most with a finer k-mesh (15 holes, in PBEsol); by 0.03 eV on average and 0.13 at most with a cutoff of 600 eV and exact projectors (9 holes, in r²SCAN). Between our thin slabs of one compound, the distance of the substrate's own lines from each other varies by up to about 0.4 eV (0.7 in SrTiO₃). No shift of a surface species from a free molecule was checked against measurements, and such a one also has the error of the face's vacuum level. The lines are for this coverage, and include the field of the species in the other cells. In three PBEsol tests outside metals, a quarter of the coverage moved a line by 0.14 to 0.37 eV, or 14 to 27% of the species' change to the vacuum level. A line also depends on its structure: bonds 0.02 Å shorter moved one molecule's Hf 4f by 0.22 eV.", "doubts_on_the_structure": ["Each line's atom is described by its bonds in the structure that was used."], "substrate": {"about": "Its own lines are of a hole on one atom near the clean slab's middle, which is only 5 Å under its outermost atoms, moved by their initial-state shifts to the mean of that element's atoms there.", "binding_energy_eV": {"Hf 4f7/2": {"r²SCAN": 21.33, "HSE06": 21.31, "PBEsol": 20.97}, "O 1s": {"r²SCAN": 535.2, "HSE06": 535.2, "PBEsol": 535.35}}, "standard_deviation_of_those_atoms'_levels_in_r²SCAN_eV": {"Hf": 0.05, "O": 0.21}, "electronic_permittivity_in_the_slab's_middle_in_r²SCAN": 4.5, "change_of_the_vacuum_level_from_the_clean_face's_in_r²SCAN_eV": -0.02}, "lines": [{"line": "Al 2p3/2", "atom": "Al1", "which_is": "Al in C4H10Al, bonded to 2 C, and to 2 O of the surface", "atoms_like_it_with_itself": 1, "bond_lengths_ang": {"C": [1.97, 2.01], "surface O": [1.78, 1.84]}, "height_over_the_clean_face's_outermost_heavy_atom_ang": 0.8, "binding_energy_eV": {"r²SCAN": 77.76, "HSE06": 77.72, "PBEsol": 77.65}, "shifts": [{"from": "free AlEt3's Al bonded to 3 C", "eV": {"r²SCAN": -1.14, "HSE06": -1.16, "PBEsol": -1.23}, "initial-state_part_in_r²SCAN_eV": -0.04, "final-state_part_in_r²SCAN_eV": -1.1}], "in_r²SCAN": {"bader_charge_without_and_with_the_hole_e": [2.36, 2.56], "species'_gain_of_bader_electrons_with_the_hole": 0.26, "correction_for_the_hole's_images_already_included_eV": 2.66}}, {"line": "C 1s", "atom": "C2", "which_is": "C in C4H10Al, bonded to 2 H, C and Al", "atoms_like_it_with_itself": 1, "bond_lengths_ang": {"H": [1.1, 1.1], "C": [1.54], "Al": [1.97]}, "height_over_the_clean_face's_outermost_heavy_atom_ang": 2.1, "binding_energy_eV": {"r²SCAN": 288.29, "HSE06": 288.35, "PBEsol": 288.4}, "shifts": [{"from": "free AlEt3's C bonded to 2 H, C and Al", "eV": {"r²SCAN": -1.07, "HSE06": -1.05, "PBEsol": -1.08}, "initial-state_part_in_r²SCAN_eV": -0.23, "final-state_part_in_r²SCAN_eV": -0.84}], "in_r²SCAN": {"bader_charge_without_and_with_the_hole_e": [-0.61, -1.31], "species'_gain_of_bader_electrons_with_the_hole": 0.1, "correction_for_the_hole's_images_already_included_eV": 2.87}}, {"line": "C 1s", "atom": "C3", "which_is": "C in C4H10Al, bonded to 2 H, C and Al", "atoms_like_it_with_itself": 1, "bond_lengths_ang": {"H": [1.1, 1.11], "C": [1.53], "Al": [2.01]}, "height_over_the_clean_face's_outermost_heavy_atom_ang": 1.3, "binding_energy_eV": {"r²SCAN": 288.58, "HSE06": 288.64, "PBEsol": 288.66}, "shifts": [{"from": "free AlEt3's C bonded to 2 H, C and Al", "eV": {"r²SCAN": -0.78, "HSE06": -0.76, "PBEsol": -0.81}, "initial-state_part_in_r²SCAN_eV": 0.35, "final-state_part_in_r²SCAN_eV": -1.13}], "in_r²SCAN": {"bader_charge_without_and_with_the_hole_e": [-0.58, -1.28], "species'_gain_of_bader_electrons_with_the_hole": 0.14, "correction_for_the_hole's_images_already_included_eV": 2.73}}, {"line": "C 1s", "atom": "C4", "which_is": "C in C4H10Al, bonded to 3 H and C", "atoms_like_it_with_itself": 2, "bond_lengths_ang": {"H": [1.09, 1.1, 1.1], "C": [1.54]}, "height_over_the_clean_face's_outermost_heavy_atom_ang": 2.0, "binding_energy_eV": {"r²SCAN": 289.53, "HSE06": 289.57, "PBEsol": 289.52}, "shifts": [{"from": "free AlEt3's C bonded to 3 H and C", "eV": {"r²SCAN": -0.82, "HSE06": -0.78, "PBEsol": -0.85}, "initial-state_part_in_r²SCAN_eV": 0.21, "final-state_part_in_r²SCAN_eV": -1.03}], "in_r²SCAN": {"bader_charge_without_and_with_the_hole_e": [0.02, -1.06], "species'_gain_of_bader_electrons_with_the_hole": 0.08, "range_of_the_like_atoms'_initial-state_shifts_from_this_one_eV": [0.0, 0.34], "correction_for_the_hole's_images_already_included_eV": 2.87}}, {"line": "O 1s", "atom": "O5", "which_is": "surface O bonded to H and Hf, and to Al of the species", "atoms_like_it_with_itself": 1, "bond_lengths_ang": {"H": [0.97], "Hf": [2.16], "species Al": [1.84]}, "height_over_the_clean_face's_outermost_heavy_atom_ang": 0.1, "binding_energy_eV": {"r²SCAN": 537.1, "HSE06": 537.07, "PBEsol": 537.06}, "shifts": [{"from": "the substrate's own line", "eV": {"r²SCAN": 1.9, "HSE06": 1.87, "PBEsol": 1.71}, "initial-state_part_in_r²SCAN_eV": 0.63, "final-state_part_in_r²SCAN_eV": 1.27}], "in_r²SCAN": {"bader_charge_without_and_with_the_hole_e": [-1.41, -0.88], "correction_for_the_hole's_images_already_included_eV": 2.55}}, {"line": "O 1s", "atom": "O6", "which_is": "surface O bonded to 2 Hf, and to Al of the species", "atoms_like_it_with_itself": 1, "bond_lengths_ang": {"Hf": [2.06, 2.11], "species Al": [1.78]}, "height_over_the_clean_face's_outermost_heavy_atom_ang": -0.7, "binding_energy_eV": {"r²SCAN": 535.15, "HSE06": 535.13, "PBEsol": 535.26}, "shifts": [{"from": "the substrate's own line", "eV": {"r²SCAN": -0.05, "HSE06": -0.06, "PBEsol": -0.09}, "initial-state_part_in_r²SCAN_eV": -0.47, "final-state_part_in_r²SCAN_eV": 0.42}], "in_r²SCAN": {"bader_charge_without_and_with_the_hole_e": [-1.43, -0.85], "correction_for_the_hole's_images_already_included_eV": 2.45}}], "agreement_of_the_functionals": {"shifts_whose_sign_they_agree_on": 5, "shifts_whose_sign_they_disagree_on": 0, "other_shifts_within_0.1_eV_of_zero_in_one_or_more": 1, "their_mean_span": "0.08 eV, or 8% of the shifts' mean size"}, "clean_face's_top_atoms'_binding_energies_in_r²SCAN_eV": ["O bonded to H and Hf, 0.0 Å deep: 535.96", "O bonded to H and 2 Hf, 0.6 Å deep: 536.22", "O bonded to 3 Hf, 1.3 Å deep: 534.75", "O bonded to 3 Hf, 1.2 Å deep: 535.15", "O bonded to 4 Hf, 2.8 Å deep: 535.51", "O bonded to 3 Hf, 2.0 Å deep: 534.75", "O bonded to 3 Hf, 1.7 Å deep: 535.11", "O bonded to 3 Hf, 3.2 Å deep: 535.19"], "structure": {"about": "In Å, with z along the outward normal. The atoms with lines are numbered, and the rest of the species and the slab's nearest atoms follow.", "cell_ang": [[11.87, 0.0, 0.0], [-4.945, 11.033, 0.0], [0.0, 0.0, 24.0]], "atoms": ["Al1 0.00 0.00 0.00", "C2 1.18 -0.87 1.32", "C3 -1.79 0.74 0.54", "C4 2.66 -0.46 1.27", "O5 0.99 1.40 -0.67", "O6 -0.39 -0.99 -1.43", "C -1.82 2.27 0.68", "H -2.83 2.67 0.79", "H -1.24 2.59 1.54", "H -1.34 2.77 -0.17", "H -2.69 0.42 -0.02", "H -1.98 0.29 1.52", "H 3.28 -1.00 1.98", "H 3.09 -0.65 0.28", "H 2.80 0.61 1.49", "H 0.80 -0.70 2.34", "H 1.11 -1.96 1.18", "H 1.89 1.40 -0.33", "Hf 0.60 -1.95 -2.96", "Hf -2.10 -0.18 -2.37", "Hf 1.14 1.98 -2.74", "O -3.22 1.71 -1.97", "O -1.13 -1.06 -3.90", "Hf -1.97 3.26 -2.65", "O 3.18 1.62 -2.06", "O 2.41 -1.98 -1.92", "O -0.84 1.45 -2.62", "H -3.97 5.01 -0.21", "O -0.62 -3.56 -2.51", "O 0.07 3.81 -2.48", "O -3.06 -2.09 -2.06", "O 1.59 0.03 -3.40", "Hf 3.64 -0.44 -2.67", "O -2.40 5.28 -2.07", "H -5.52 3.49 -0.99", "H -4.65 -2.33 -0.19", "O -4.76 5.05 -0.75"]}, "run_times": ["the ground state of a slab in VASP, in PBEsol and then r²SCAN and then HSE06, with its answer to a field (140 atoms): 3,166 s on 16 vCPUs (Intel Xeon).", "a core hole of a slab in VASP, in PBEsol and then r²SCAN and then HSE06, 6 runs (140 atoms): 1,732 to 2,496 s each on 16 vCPUs (AMD EPYC, Intel Xeon)."]}